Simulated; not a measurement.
{"formula": "ZrCo3As2", "space_group": "C2/m", "property": "Bader charges", "method": {"name": "r²SCAN, with Bader's analysis of the density", "program": "our DFT code", "known_error": "In our tests on over 100 crystals, our DFT code's and VASP's mean charges of an element differed by 0.01 e in the median, and by about 0.3 e at most, in perchlorates, where our DFT code's match a calculation with all the electrons."}, "notes": ["Sites are numbered by element in the order of the structure's list, and are given only where an element's atoms differ by 0.05 e or more.", "A Bader charge is not an oxidation state: in a salt it's usually smaller, and in an alloy it also counts how the atoms share the space.", "Our own script averages the atoms' charges, and gives any maximum of the density on a bond between two like atoms of a non-metal or metalloid to those atoms.", "Electrons between the atoms, as in an electride, count as an atom's unless the density has a maximum there.", "The remaining notes are on the crystal's structure and ground state.", "r²SCAN puts the magnetic metals Cr, Fe and Co too low in energy beside many of their compounds, so one that has been made can seem unstable, most of all where that element is among its competing phases.", "r²SCAN can give a metal moments that are too large, or that the real one lacks, and can choose the wrong order."], "structure": {"cell": {"a": 15.115, "b": 3.711, "c": 9.149, "beta": 107.61}, "sites": [["Zr", "2a", 0, 0, 0], ["Zr", "4i", 0.1543, 0, 0.6925], ["Co", "2d", 0, 0.5, 0.5], ["Co", "4i", 0.0405, 0, 0.3348], ["Co", "4i", 0.215, 0, 0.39], ["Co", "4i", 0.3194, 0, 0.0322], ["Co", "4i", 0.3835, 0, 0.8017], ["As", "4i", 0.1979, 0, 0.1326], ["As", "4i", 0.3602, 0, 0.5437], ["As", "4i", 0.4595, 0, 0.2145]], "relaxed_in": "r²SCAN", "starting_structure": "a calculated one from the Alexandria database"}, "values": {"mean_charges_e": {"Zr": 1.69, "Co": -0.09, "As": -0.72}, "charges_of_unlike_sites_e": {"Co1": -0.11, "Co2": -0.07, "Co3": -0.08, "Co4": -0.07, "Co5": -0.12, "As1": -0.71, "As2": -0.62, "As3": -0.81}, "mean_basin_volumes_Å3": {"Zr": 13.7, "Co": 11.7, "As": 16.4}}, "ground_state": {"method": "r²SCAN", "program": "our DFT code", "energy_above_hull_meV_per_atom": 52, "magnetic_order": "ferrimagnetic"}, "run_times": {"this_property": ["Our DFT code, r²SCAN single point with Bader charges (18 atoms, 432 k-points, spin-polarised): 5.3 min on 16 vCPUs (Intel Xeon)."]}}